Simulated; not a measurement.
{"material": "Pnma SrHfO₃(010) on Fm-3m Au(100)", "what": "A dielectric film's permittivity, and the inverse capacitance of its ideal interface, calculated in r²SCAN+rVV10", "check_against_measurements": "The interface capacitance from this method failed its check against measurements, so it is only an ideal, abrupt interface's and shouldn't be taken for a real device's. On six measured capacitors it did worse than guessing, being about 60 m²/F too low for two of amorphous Al₂O₃, for which sapphire stood in, and from 7 too low to 9 too high for the others. The permittivities were far better than guessing, but also missed the bars that were set beforehand: the static one through a few crystals with soft modes, and the electronic one narrowly.", "cell": {"method": "Both lattices are from r²SCAN+rVV10 in VASP, and the electrode is strained to fit the film. This is the pair's smallest fit, whose faces needn't be those that would grow. The learned potential PET-MAD, with D3's dispersion, relaxed 32 placings and chose the endings and how the two lie. r²SCAN+rVV10 in our DFT code then relaxed the stack to 0.01 eV/Å, within any symmetry that it nearly had, and with the electrode's last 3 Å held where that potential left it. The DFT runs have no spin. It wasn't searched for unstable modes, and nothing tests whether the two would react.", "film": {"bulk_lattice_lengths_A": [5.779, 8.146, 5.761], "atoms": 70, "thickness_between_outer_atoms_A": 26.5, "plane_at_the_interface_before_relaxing": "2 Hf and 2 O"}, "electrode": {"bulk_lattice_lengths_A": [4.112, 4.112, 4.112], "atoms": 20, "thickness_between_outer_atoms_A": 8.3, "plane_at_the_interface_before_relaxing": "4 Au", "strain_in_the_plane": "−0.6% and −0.9%"}, "shortest_distance_across": "2.35 Å, from the electrode's Au to the film's O"}, "definitions": "The permittivity is along the film's normal. For a film of thickness t, 1/C per area is t/(ε ε₀) plus this one interface's inverse capacitance, and a capacitor's other interface adds its own. t counts from where the film would begin if all its atoms had the density of its middle, and each Å by which that plane is moved into the film adds 11.29/ε m²/F. A negative value only means that the film acts thinner than t. The added oxide thickness is the same quantity in Å of SiO₂. The electrode's imperfect screening is included. A small part of that, the Fermi level's rise within its bands, was worked out from its levels outside the program. Here t counts from 1.20 Å above the electrode's highest atom. Our DFT code's own output counts t from the input's dielectric_boundary, midway between the two sides, and lacks that small part, so it prints another value.", "with_relaxed_ions": {"method": "r²SCAN+rVV10, on 5×5 k-points with 0.15 eV of Gaussian smearing. A charged sheet over the film draws in 3×10¹² electrons per cm², and the values come from a straight line through the potential's change in the film. The ions relax in its field, at 0 K, with the film free along its normal and in shear but clamped in its plane. Constant forces cancel those that the first relaxation left.", "program": "Our DFT code (PAW, 500 eV)", "known_error": "The permittivity was a median of 4% from measurements at room temperature, on 39 crystals, but four of the five measured above 30 came out 18 to 110% too high. The inverse capacitance failed its check, and in trials on about 40 stacks a thicker film, a tighter relaxation or an electrode's finer k-mesh moved it by up to 0.8 m²/F, but for one that then fell into another structure.", "errors_from_the_lines_bend_and_any_leak_alone": {"permittivity": 0.2, "inverse_capacitance_m2_per_F": 0.04}, "static_permittivity": 28.6, "inverse_interface_capacitance_m2_per_F": 0.0, "added_oxide_thickness_A": 0.0}, "with_frozen_ions": {"method": "r²SCAN+rVV10, on 5×5 k-points with 0.15 eV of Gaussian smearing. A charged sheet over the film draws in 3×10¹² electrons per cm², and the values come from a straight line through the potential's change in the film. The ions are frozen.", "program": "Our DFT code (PAW, 500 eV)", "known_error": "The permittivity was 5% too high on average, against 36 measured crystals. This inverse capacitance wasn't compared with measurements. A k-mesh twice as fine moved it by up to 0.3 m²/F on ten electrodes. VASP repeated it within 0.5 on five of the six stacks that had a value in both codes.", "errors_from_the_lines_bend_and_any_leak_alone": {"permittivity": 0.007, "inverse_capacitance_m2_per_F": 0.07}, "electronic_permittivity": 4.09, "inverse_interface_capacitance_m2_per_F": -0.9, "added_oxide_thickness_A": -0.3}, "bulk_crystal": {"method": "The dielectric response of the film's bulk crystal in r²SCAN+rVV10, along the film's normal, at 0 K and in a fixed cell", "program": "our DFT code", "known_error": "Against measurements, the electronic value was 5% too high on average (41 crystals). The static one was a median of 5% off (43), but up to 60% too high where a mode is soft, and over three times too high in rutile.", "pressure_at_this_lattice_GPa": -0.3, "static_permittivity": 29.0, "electronic_permittivity": 4.09}, "structure": {"about": "As relaxed above. The first 70 atoms are the film's.", "cell_in_the_plane_A": [[5.761, 0.0], [0.0, 5.779]], "symbols": "Sr Sr O O O O Hf Hf O O Sr Sr O O O O Hf Hf O O Sr Sr O O O O Hf Hf O O Sr Sr O O O O Hf Hf O O Sr Sr O O O O Hf Hf O O Sr Sr O O O O Hf Hf O O Sr Sr O O O O Hf Hf O O Au Au Au Au Au Au Au Au Au Au Au Au Au Au Au Au Au Au Au Au", "positions_A": "2.99 0.21 43.00; 5.65 3.10 43.00; 3.23 2.74 43.15; 5.41 5.63 43.15; 1.17 1.72 41.38; 1.71 4.61 41.38; 0.01 0.02 41.16; 2.86 2.91 41.16; 4.58 4.08 40.88; 4.06 1.19 40.88; 2.90 5.62 39.06; 5.74 2.73 39.06; 2.50 2.98 39.08; 0.38 0.09 39.08; 4.12 1.25 37.33; 4.52 4.14 37.33; 2.88 2.89 37.04; 0.00 0.00 37.04; 1.63 4.53 36.75; 1.24 1.64 36.75; 2.85 0.15 35.01; 0.03 3.04 35.01; 3.28 2.80 35.01; 5.36 5.69 35.01; 1.25 1.64 33.27; 1.63 4.52 33.27; 0.00 0.00 32.97; 2.88 2.89 32.97; 4.51 4.14 32.67; 4.13 1.25 32.67; 2.91 5.63 30.94; 5.73 2.74 30.94; 2.47 2.98 30.94; 0.40 0.09 30.94; 4.13 1.26 29.20; 4.51 4.15 29.20; 2.88 2.89 28.90; 0.00 0.00 28.90; 1.63 4.52 28.60; 1.25 1.63 28.60; 2.85 0.15 26.87; 0.03 3.04 26.87; 3.29 2.80 26.87; 5.35 5.69 26.87; 1.25 1.63 25.13; 1.63 4.52 25.13; 0.00 0.00 24.83; 2.88 2.89 24.83; 4.51 4.14 24.53; 4.13 1.25 24.53; 2.91 5.63 22.78; 5.72 2.74 22.78; 2.48 2.98 22.80; 0.40 0.09 22.80; 4.13 1.26 21.04; 4.51 4.15 21.04; 2.86 2.88 20.77; 0.01 5.77 20.77; 1.64 4.54 20.49; 1.23 1.65 20.49; 2.88 0.07 18.67; 5.76 2.96 18.67; 3.24 2.86 18.72; 5.40 5.75 18.72; 1.42 1.48 17.11; 1.46 4.37 17.11; 0.02 0.02 16.75; 2.86 2.91 16.75; 4.34 4.33 16.62; 4.30 1.44 16.62; 1.44 1.47 6.00; 2.88 0.03 8.07; 1.44 1.47 10.15; 2.89 0.02 12.19; 1.44 1.47 14.24; 4.32 1.47 6.00; 5.76 0.03 8.07; 4.32 1.47 10.12; 5.74 0.02 12.21; 4.32 1.46 14.27; 1.44 4.36 6.00; 2.88 2.91 8.07; 1.44 4.36 10.15; 2.90 2.91 12.21; 1.44 4.36 14.24; 4.32 4.36 6.00; 5.76 2.91 8.07; 4.32 4.36 10.12; 5.75 2.91 12.19; 4.32 4.35 14.27"}, "run_times": ["structure search with the learned potential PET-MAD and D3 (90 atoms): 190 s on 16 vCPUs (AMD EPYC).", "r²SCAN+rVV10 relaxation of the stack in our DFT code (90 atoms): 357 s on 16 vCPUs (AMD EPYC).", "r²SCAN+rVV10 gating of the stack with frozen ions in our DFT code (90 atoms): 584 s on 16 vCPUs (AMD EPYC).", "r²SCAN+rVV10 gating of the stack with relaxed ions in our DFT code (90 atoms): 1,144 s on 32 vCPUs (AMD EPYC).", "r²SCAN+rVV10 dielectric response of the bulk crystal in our DFT code (20 atoms): 150 s on 16 vCPUs (AMD EPYC)."]}